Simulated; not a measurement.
{"formula": "CeCr4Al8", "space_group": "I4/mmm", "property": "surface energy and work function", "of": {"face": "(1 0 0)", "terminations": ["Al, with Al at 0.70 Å and 4 Cr at 0.92 Å beneath it as cut", "CeAl4, with Al at 1.36 Å beneath it as cut"]}, "method": {"name": "r²SCAN on a slab", "program": "dft"}, "notes": ["The cut breaks 23.2 Al–Al (2.72 to 3.23 Å), 16.9 Cr–Al (2.63 to 2.78 Å), 8.4 Ce–Cr (3.46 to 3.48 Å) and 6.3 Ce–Al (3.19 to 3.34 Å) bonds per nm², for the two new faces together.", "The slab's two sides differ, so its energy and stress are their means, and any pair of numbers is in the order of the terminations.", "The slab is bare and stoichiometric. A learned potential (PET-OMat) chose its cut and starting positions, from which r²SCAN relaxed it, with its middle held.", "The remaining notes are on the crystal's structure and ground state.", "r²SCAN leaves the 4f electron of trivalent Ce at the Fermi level, which can make an insulator a metal. A partly filled 4f shell has several states in r²SCAN, and a calculation can end in one that is up to 0.1 eV per atom above the lowest. r²SCAN puts the magnetic metals Cr, Fe and Co too low in energy beside many of their compounds, so one that has been made can seem unstable, most of all where that element is among its competing phases.", "r²SCAN can give a metal moments that are too large, or that the real one lacks, and can choose the wrong order."], "caution": "Some of these results are doubtful; see the notes after them.", "values": {"mean_surface_energy_J_per_m2": null, "work_function_eV": null}, "structure": {"cell": {"a": 9.099, "c": 5.206}, "sites": [["Ce", "2a", 0, 0, 0], ["Cr", "8f", 0.25, 0.25, 0.25], ["Al", "8i", 0.3508, 0, 0], ["Al", "8j", 0.2739, 0.5, 0]], "relaxed_in": "r²SCAN", "starting_structure": "a calculated one from the Materials Project", "slab": {"atoms": 52, "thickness_A": 18.2, "surface_cell": {"a": 5.21, "b": 9.1, "gamma": 90.0}}}, "ground_state": {"method": "r²SCAN", "program": "dft", "energy_above_hull_meV_per_atom": 5, "magnetic_order": "antiferromagnetic"}, "notes_on_the_results": {"notes": ["Those differ slightly, which adds to the error of any difference between the runs, and can by itself fail a check.", "The slab, or the cell that it's set against, may not have kept the crystal's state of spins and orbitals. So its figures are unreliable, and none is given as a value.", "The remaining notes are on the crystal's structure and ground state.", "In its magnetic order, a distortion shifts atoms by up to 0.03 Å, which is averaged out in the structure that is given."], "on_the_method": {"known_error": "None applies, since it gives no value."}}, "run_times": {"this_property": ["The learned potential PET-OMat, first guess at the structure, which DFT may not use (26 atoms): 7 s on 4 vCPUs (AMD EPYC).", "The learned potential PET-OMat, screening and relaxations of candidate slabs, 4 runs: from 48 s (at most 96 atoms, 1 face) to 3.5 min (at most 197 atoms, 6 faces) on 16 vCPUs, summing to 7.5 min.", "r²SCAN relaxation in a fixed cell, with its SCF unconverged, 4 runs (spin-polarised, cell with vacuum): from 42 min (52 atoms, 21 k-points) to 1.8 h (78 atoms, 16 k-points) on 16 vCPUs (Intel Xeon), summing to 4.7 h.", "r²SCAN relaxation in a fixed cell, 4 runs (spin-polarised, cell with vacuum): from 77 min (52 atoms, 21 k-points, 5 steps) to 3.8 h (78 atoms, 16 k-points, 6 steps) on 32 vCPUs (Intel Xeon), summing to 10 h.", "r²SCAN relaxation in a fixed cell (52 atoms, 21 k-points, spin-polarised, cell with vacuum, 5 steps): 61 min on 16 vCPUs (Intel Xeon).", "r²SCAN single point, with its SCF unconverged, 5 runs (spin-polarised, cell with vacuum): from 21 min (52 atoms, 55 k-points) to 6.9 h (78 atoms, 36 k-points) on 16 vCPUs, summing to 12 h.", "r²SCAN single point, with its SCF unconverged (78 atoms, 36 k-points, spin-polarised, cell with vacuum): 66 min on 32 vCPUs (Intel Xeon).", "r²SCAN single point, 4 runs (spin-polarised, cell with vacuum): from 58 min (52 atoms, 55 k-points) to 2.3 h (78 atoms, 36 k-points) on 32 vCPUs (Intel Xeon), summing to 5.6 h.", "r²SCAN single point, 3 runs (26 atoms, spin-polarised): from 70 s (540 k-points) to 2.4 min (605 k-points) on 16 vCPUs, summing to 5.9 min.", "r²SCAN single point, out of memory (78 atoms, 36 k-points, spin-polarised, cell with vacuum): 3 s on 32 vCPUs (Intel Xeon).", "Together these used 827 vCPU-hours.", "These runs were for 5 cuts of its faces together."]}}